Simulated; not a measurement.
{"material": "Pd(111) on Li₂SiO₃(100) (lithium metasilicate structure)", "family": "metal films on oxides and halides", "design": {"metal": "Pd(111)", "substrate": "Li2SiO3(100)"}, "interface": "Pd(111) on Li₂SiO₃(100) (lithium metasilicate structure)", "metal_structure": "fcc", "model": "A clean film on a clean face, at 0 K. It is strained to a common cell with at least six of its atoms to a layer, and never to a smaller one or a multiple of that, even where the two lattices match, so it usually meets the face at many different sites. The work of adhesion is the work to part them, or twice the metal's surface energy if that is less. The contact angle follows from it by the Young–Dupré equation.", "method": "r²SCAN+rVV10 with PAW at 450 eV, in the DFT code. The learned potential PET-MAD searched for the face's reconstruction and the film's placing, and DFT relaxed the lowest that it found, with the ceramic's lower half held and the film's outer layers rigid. There is no dipole correction. Each material's crystal and surface energy, and an insulator's band edges, were calculated once beforehand, and aren't among this design's timed runs.", "check_against_measurements": {"summary": "The work of adhesion was compared with published wetting, mostly read at second hand (Harding 1970, Ogino 1973, Li 1992, Gladkikh 2015, and others). Nearly all is of liquid drops, whose works were divided by 0.78, the median ratio of the liquids' measured tensions to the calculated surface energies. On 46 pairs, changes were 0.73 J/m² off, against 0.84 for predicting none, but changes of substrate alone were no better than predicting none, and Fe, Co and Ni on silica came out about 1 J/m² too low. So the least change is supported only for a change of metal. A single contact angle, fitted to all pairs, does better, at 0.60. Pairs that reacted in the laboratory were left out, though some are allowed here, such as Ti on MgO. The angle was not scored, and the height and the barrier are unchecked. Three pairs that were found later, on Y₂O₃ and BaTiO₃, were missed by 0.4 to 0.6 J/m², and leave those figures nearly as they are. Only 16 of the listed crystals were compared, so the rest are unchecked, as are films of Sb, Bi and compounds.", "properties": {"work of adhesion": {"bar": "missed, with an error in a change of 0.73 J/m² where at most 0.45 was allowed, and 73% of signs right where 80% were needed", "least_change_taken_as_resolved": "0.8 J/m²"}}, "failed": {"a work of adhesion's change between two substrates": "an error in a change of 0.68 J/m², against a bar of 0.45 and 0.60 for predicting no change"}}, "work_of_adhesion_J_per_m2": 0.67, "work_to_part_J_per_m2": 0.67, "work_to_part_before_sides_relax_J_per_m2": 0.75, "work_to_part_by_PET_MAD_J_per_m2": 0.4, "given_back_as_sides_relax_J_per_m2": {"film": 0.05, "ceramic": 0.02}, "contact_angle_degrees": 130, "metal_surface_energy_J_per_m2": 1.89, "ceramic_surface_energy_mean_of_both_faces_J_per_m2": 0.81, "first_layer_above_highest_ceramic_atom_angstrom": 2.29, "first_layer_to_nearest_ceramic_atom": {"Pd–Li": {"least_angstrom": 2.55, "mean_angstrom": 2.78, "film_atoms": 15, "film_atoms_near_the_least": 11, "near_means_within_angstrom": 0.35}, "Pd–O": {"least_angstrom": 2.44, "mean_angstrom": 2.93, "film_atoms": 15, "film_atoms_near_the_least": 6, "near_means_within_angstrom": 0.35}, "Pd–Si": {"least_angstrom": 3.71, "mean_angstrom": 4.13, "film_atoms": 15, "film_atoms_near_the_least": 5, "near_means_within_angstrom": 0.35}}, "in_the_top_angstrom_of_a_cell_of_the_bare_face": "2 Li and 2 O", "area_angstrom2": 99.3, "film_principal_strains": [0.0449, -0.0337], "angle_as_laid_between_film_shortest_in_plane_bond_and_face_shortest_repeat_degrees": 7.3, "k_mesh": [4, 2, 1], "electron_barrier_with_HSE06_edges_eV": 3.99, "ceramic_HSE06_gap_on_its_mesh_eV": 7.23, "barrier_range_over_the_middle_atoms_eV": 0.26, "barrier_definition": "The bulk's HSE06 conduction edge, lined up on the electrostatic potential at the slab's middle atoms, less the slab's r²SCAN+rVV10 Fermi level. The range is the span of those atoms' line-ups. That span is between single sites of a thin, relaxed slab, and isn't the mean's error. In 173 test designs the innermost atoms alone moved the mean by at most about 0.25 eV.", "bulk_HSE06_and_r2SCAN_edges_seconds_on_16_CPUs": 12, "crystals": ["Li₂SiO₃ is indexed in Cmc21, with a = 9.319 Å, b = 5.339 Å, c = 4.650 Å, as DFT relaxed it. It started from the Crystallography Open Database's entry 1572506, which PET-MAD relaxed first."], "structure_relaxed_by_PET_MAD": {"cell_angstrom": [[-5.339, 4.65, 0.0], [-10.679, -9.301, 0.0], [0.0, 0.0, 27.804]], "elements": ["Li", "Li", "Li", "Li", "Li", "Li", "Li", "Li", "O", "O", "O", "O", "O", "O", "O", "O", "Si", "Si", "Si", "Si", "Si", "Si", "Si", "Si", "O", "O", "O", "O", "O", "O", "O", "O", "O", "O", "O", "O", "O", "O", "O", "O", "Li", "Li", "Li", "Li", "Li", "Li", "Li", "Li", "Li", "Li", "Li", "Li", "Li", "Li", "Li", "Li", "O", "O", "O", "O", "O", "O", "O", "O", "Si", "Si", "Si", "Si", "Si", "Si", "Si", "Si", "O", "O", "O", "O", "O", "O", "O", "O", "O", "O", "O", "O", "O", "O", "O", "O", "Li", "Li", "Li", "Li", "Li", "Li", "Li", "Li", "Pd", "Pd", "Pd", "Pd", "Pd", "Pd", "Pd", "Pd", "Pd", "Pd", "Pd", "Pd", "Pd", "Pd", "Pd", "Pd", "Pd", "Pd", "Pd", "Pd", "Pd", "Pd", "Pd", "Pd", "Pd", "Pd", "Pd", "Pd", "Pd", "Pd", "Pd", "Pd", "Pd", "Pd", "Pd", "Pd", "Pd", "Pd", "Pd", "Pd", "Pd", "Pd", "Pd", "Pd", "Pd", "Pd", "Pd", "Pd", "Pd", "Pd", "Pd", "Pd", "Pd", "Pd", "Pd", "Pd", "Pd", "Pd", "Pd", "Pd"], "positions_angstrom": [[-9.878, -2.345, 5.5], [-9.878, -6.996, 5.5], [-4.538, 2.305, 5.5], [-4.538, -2.345, 5.5], [-6.14, -4.67, 5.5], [-11.48, -4.67, 5.5], [-0.801, -0.02, 5.5], [-6.14, -0.02, 5.5], [-9.691, -4.212, 5.651], [-15.03, -4.212, 5.651], [-4.352, 0.438, 5.651], [-9.691, 0.438, 5.651], [-6.327, -1.887, 5.651], [-11.666, -1.887, 5.651], [-11.666, -6.538, 5.651], [-6.327, 2.763, 5.651], [-7.082, -2.292, 6.988], [-12.422, -2.292, 6.988], [-12.422, -6.943, 6.988], [-7.082, 2.358, 6.988], [-8.936, -4.618, 6.988], [-14.276, -4.618, 6.988], [-3.597, 0.033, 6.988], [-8.936, 0.033, 6.988], [-7.385, -3.95, 6.983], [-12.724, -3.95, 6.983], [-2.046, 0.701, 6.983], [-7.385, 0.701, 6.983], [-8.633, -1.624, 6.983], [-8.633, -6.275, 6.983], [-13.973, -6.275, 6.983], [-3.294, -1.624, 6.983], [-6.351, -1.914, 8.359], [-11.69, -1.914, 8.359], [-11.69, -6.565, 8.359], [-6.351, 2.736, 8.359], [-9.667, -4.24, 8.359], [-15.007, -4.24, 8.359], [-4.328, 0.411, 8.359], [-9.667, 0.411, 8.359], [-6.178, -4.645, 8.622], [-11.517, -4.645, 8.622], [-0.838, 0.006, 8.622], [-6.178, 0.006, 8.622], [-9.841, -2.32, 8.622], [-9.841, -6.97, 8.622], [-4.501, 2.331, 8.622], [-4.501, -2.32, 8.622], [-7.166, -2.31, 10.032], [-12.521, -2.332, 10.032], [-12.52, -6.977, 10.045], [-7.174, 2.328, 10.04], [-8.844, -4.641, 10.035], [-14.186, -4.672, 10.033], [-3.511, 0.004, 10.042], [-8.834, 0.012, 10.038], [-6.993, -4.23, 10.301], [-12.334, -4.256, 10.333], [-1.656, 0.401, 10.346], [-6.973, 0.404, 10.324], [-9.015, -1.912, 10.334], [-9.032, -6.555, 10.343], [-3.705, 2.704, 10.304], [-3.702, -1.923, 10.304], [-9.769, -2.303, 11.682], [-9.77, -6.961, 11.696], [-4.409, 2.346, 11.691], [-4.414, -2.3, 11.68], [-6.265, -4.63, 11.66], [-11.589, -4.619, 11.698], [-0.908, 0.01, 11.7], [-6.265, 0.016, 11.702], [-10.038, -3.962, 11.683], [-10.043, -8.614, 11.677], [-4.719, 0.693, 11.747], [-4.722, -3.956, 11.692], [-5.966, -1.639, 11.707], [-11.314, -1.636, 11.65], [-11.307, -6.276, 11.726], [-5.961, 3.009, 11.707], [-9.055, -1.89, 13.05], [-9.01, -6.593, 13.056], [-3.616, 2.801, 12.992], [-3.631, -1.894, 13.002], [-7.038, -4.266, 13.006], [-12.318, -4.153, 13.038], [-1.623, 0.423, 13.068], [-7.074, 0.399, 13.02], [-8.841, -4.677, 13.215], [-14.138, -4.605, 13.165], [-3.465, -0.022, 13.257], [-8.89, 0.008, 13.201], [-7.206, -2.34, 13.182], [-12.508, -2.26, 13.182], [-12.532, -6.99, 13.269], [-7.177, 2.281, 13.21], [-8.036, 2.983, 15.619], [-10.855, 6.71, 15.58], [-8.402, 5.776, 15.679], [-10.139, 1.135, 15.573], [-12.96, 4.854, 15.544], [-10.509, 3.913, 15.608], [-12.275, -0.68, 15.481], [-15.122, 2.952, 15.422], [-12.63, 2.056, 15.704], [-14.459, -2.566, 15.395], [-17.292, 1.067, 15.465], [-14.788, 0.191, 15.692], [-16.61, -4.448, 15.405], [-19.437, -0.779, 15.61], [-16.92, -1.668, 15.658], [-8.965, 4.33, 17.874], [-6.458, 3.441, 17.795], [-9.322, 7.146, 17.876], [-11.088, 2.478, 17.871], [-8.6, 1.536, 17.838], [-11.446, 5.284, 17.838], [-13.235, 0.608, 17.883], [-10.743, -0.324, 17.779], [-13.598, 3.432, 17.82], [-15.367, -1.247, 17.87], [-12.883, -2.159, 17.724], [-15.742, 1.586, 17.797], [-17.502, -3.102, 17.856], [-15.022, -3.988, 17.722], [-17.867, -0.279, 17.839], [-9.897, 5.677, 20.057], [-7.406, 4.747, 20.057], [-4.914, 3.816, 20.057], [-12.033, 3.816, 20.057], [-9.541, 2.886, 20.057], [-7.05, 1.956, 20.057], [-14.169, 1.956, 20.057], [-11.677, 1.026, 20.057], [-9.185, 0.096, 20.057], [-16.305, 0.096, 20.057], [-13.813, -0.834, 20.057], [-11.321, -1.764, 20.057], [-18.44, -1.764, 20.057], [-15.949, -2.694, 20.057], [-13.457, -3.624, 20.057], [-7.999, 3.196, 22.304], [-10.846, 6.917, 22.304], [-8.355, 5.987, 22.304], [-10.134, 1.336, 22.304], [-12.982, 5.057, 22.304], [-10.49, 4.126, 22.304], [-12.27, -0.524, 22.304], [-15.118, 3.196, 22.304], [-12.626, 2.266, 22.304], [-14.406, -2.384, 22.304], [-17.254, 1.336, 22.304], [-14.762, 0.406, 22.304], [-16.542, -4.244, 22.304], [-19.39, -0.524, 22.304], [-16.898, -1.454, 22.304]]}, "structure_relaxed_by_DFT": {"cell_angstrom": [[-5.339, 4.65, 0.0], [-10.679, -9.301, 0.0], [0.0, 0.0, 27.804]], "elements": ["Li", "Li", "Li", "Li", "Li", "Li", "Li", "Li", "O", "O", "O", "O", "O", "O", "O", "O", "Si", "Si", "Si", "Si", "Si", "Si", "Si", "Si", "O", "O", "O", "O", "O", "O", "O", "O", "O", "O", "O", "O", "O", "O", "O", "O", "Li", "Li", "Li", "Li", "Li", "Li", "Li", "Li", "Li", "Li", "Li", "Li", "Li", "Li", "Li", "Li", "O", "O", "O", "O", "O", "O", "O", "O", "Si", "Si", "Si", "Si", "Si", "Si", "Si", "Si", "O", "O", "O", "O", "O", "O", "O", "O", "O", "O", "O", "O", "O", "O", "O", "O", "Li", "Li", "Li", "Li", "Li", "Li", "Li", "Li", "Pd", "Pd", "Pd", "Pd", "Pd", "Pd", "Pd", "Pd", "Pd", "Pd", "Pd", "Pd", "Pd", "Pd", "Pd", "Pd", "Pd", "Pd", "Pd", "Pd", "Pd", "Pd", "Pd", "Pd", "Pd", "Pd", "Pd", "Pd", "Pd", "Pd", "Pd", "Pd", "Pd", "Pd", "Pd", "Pd", "Pd", "Pd", "Pd", "Pd", "Pd", "Pd", "Pd", "Pd", "Pd", "Pd", "Pd", "Pd", "Pd", "Pd", "Pd", "Pd", "Pd", "Pd", "Pd", "Pd", "Pd", "Pd", "Pd", "Pd"], "positions_angstrom": [[-9.878, -2.345, 5.5], [-9.878, -6.996, 5.5], [-4.538, 2.305, 5.5], [-4.538, -2.345, 5.5], [-6.14, -4.67, 5.5], [-11.48, -4.67, 5.5], [-0.801, -0.02, 5.5], [-6.14, -0.02, 5.5], [-9.691, -4.212, 5.651], [-15.03, -4.212, 5.651], [-4.352, 0.438, 5.651], [-9.691, 0.438, 5.651], [-6.327, -1.887, 5.651], [-11.666, -1.887, 5.651], [-11.666, -6.538, 5.651], [-6.327, 2.763, 5.651], [-7.082, -2.292, 6.988], [-12.422, -2.292, 6.988], [-12.422, -6.943, 6.988], [-7.082, 2.358, 6.988], [-8.936, -4.618, 6.988], [-14.276, -4.618, 6.988], [-3.597, 0.033, 6.988], [-8.936, 0.033, 6.988], [-7.385, -3.95, 6.983], [-12.724, -3.95, 6.983], [-2.046, 0.701, 6.983], [-7.385, 0.701, 6.983], [-8.633, -1.624, 6.983], [-8.633, -6.275, 6.983], [-13.973, -6.275, 6.983], [-3.294, -1.624, 6.983], [-6.351, -1.914, 8.359], [-11.69, -1.914, 8.359], [-11.69, -6.565, 8.359], [-6.351, 2.736, 8.359], [-9.667, -4.24, 8.359], [-15.007, -4.24, 8.359], [-4.328, 0.411, 8.359], [-9.667, 0.411, 8.359], [-6.178, -4.645, 8.622], [-11.517, -4.645, 8.622], [-0.838, 0.006, 8.622], [-6.178, 0.006, 8.622], [-9.841, -2.32, 8.622], [-9.841, -6.97, 8.622], [-4.501, 2.331, 8.622], [-4.501, -2.32, 8.622], [-7.168, -2.306, 10.029], [-12.526, -2.326, 10.039], [-12.519, -6.964, 10.048], [-7.167, 2.338, 10.039], [-8.848, -4.628, 10.04], [-14.187, -4.666, 10.039], [-3.506, 0.016, 10.038], [-8.828, 0.019, 10.037], [-6.988, -4.223, 10.274], [-12.331, -4.256, 10.34], [-1.65, 0.406, 10.34], [-6.958, 0.416, 10.314], [-9.018, -1.904, 10.335], [-9.043, -6.544, 10.344], [-3.708, 2.707, 10.294], [-3.697, -1.916, 10.286], [-9.779, -2.285, 11.686], [-9.772, -6.948, 11.705], [-4.403, 2.359, 11.691], [-4.408, -2.296, 11.663], [-6.271, -4.61, 11.643], [-11.591, -4.604, 11.714], [-0.91, 0.016, 11.7], [-6.257, 0.026, 11.696], [-10.042, -3.945, 11.692], [-10.05, -8.601, 11.683], [-4.713, 0.704, 11.756], [-4.724, -3.949, 11.67], [-5.955, -1.628, 11.695], [-11.322, -1.618, 11.646], [-11.307, -6.262, 11.751], [-5.956, 3.016, 11.708], [-9.065, -1.855, 13.049], [-8.998, -6.579, 13.055], [-3.595, 2.836, 12.972], [-3.606, -1.899, 12.974], [-7.06, -4.219, 12.967], [-12.328, -4.113, 13.042], [-1.643, 0.428, 13.056], [-7.083, 0.396, 13.005], [-8.835, -4.664, 13.21], [-14.143, -4.571, 13.176], [-3.47, -0.046, 13.245], [-8.906, 0.041, 13.194], [-7.217, -2.295, 13.165], [-12.498, -2.223, 13.189], [-12.528, -6.999, 13.259], [-7.16, 2.272, 13.21], [-8.087, 2.956, 15.608], [-10.91, 6.695, 15.58], [-8.454, 5.758, 15.655], [-10.179, 1.094, 15.566], [-12.997, 4.829, 15.541], [-10.552, 3.881, 15.574], [-12.314, -0.727, 15.526], [-15.151, 2.922, 15.398], [-12.663, 2.021, 15.686], [-14.504, -2.594, 15.397], [-17.335, 1.04, 15.454], [-14.831, 0.173, 15.671], [-16.661, -4.471, 15.398], [-19.488, -0.8, 15.606], [-16.97, -1.688, 15.641], [-8.973, 4.328, 17.837], [-6.462, 3.443, 17.775], [-9.323, 7.142, 17.856], [-11.085, 2.475, 17.834], [-8.6, 1.534, 17.815], [-11.45, 5.277, 17.816], [-13.235, 0.591, 17.852], [-10.743, -0.332, 17.769], [-13.6, 3.426, 17.792], [-15.368, -1.264, 17.833], [-12.891, -2.185, 17.723], [-15.738, 1.59, 17.767], [-17.509, -3.112, 17.819], [-15.028, -4.002, 17.709], [-17.86, -0.281, 17.813], [-9.875, 5.69, 20.017], [-7.383, 4.76, 20.017], [-4.891, 3.83, 20.017], [-12.011, 3.83, 20.017], [-9.519, 2.9, 20.017], [-7.027, 1.969, 20.017], [-14.146, 1.969, 20.017], [-11.655, 1.039, 20.017], [-9.163, 0.109, 20.017], [-16.282, 0.109, 20.017], [-13.79, -0.821, 20.017], [-11.299, -1.751, 20.017], [-18.418, -1.751, 20.017], [-15.926, -2.681, 20.017], [-13.434, -3.611, 20.017], [-7.976, 3.21, 22.264], [-10.824, 6.93, 22.264], [-8.332, 6.0, 22.264], [-10.112, 1.349, 22.264], [-12.96, 5.07, 22.264], [-10.468, 4.14, 22.264], [-12.248, -0.511, 22.264], [-15.096, 3.21, 22.264], [-12.604, 2.279, 22.264], [-14.384, -2.371, 22.264], [-17.231, 1.349, 22.264], [-14.74, 0.419, 22.264], [-16.52, -4.231, 22.264], [-19.367, -0.511, 22.264], [-16.875, -1.441, 22.264]]}, "run_times": ["search of a film's placings with PET-MAD (156 atoms): 53 s on 16 vCPUs (AMD EPYC).", "r²SCAN+rVV10 relaxation of a slab, 5 runs (60 to 156 atoms): 59 to 273 s each on 16 vCPUs (AMD EPYC).", "r²SCAN+rVV10 levels of a slab (156 atoms): 212 s on 16 vCPUs (Intel Xeon)."]}